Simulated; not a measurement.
{"formula": "Na4CdZnSi4O12", "space_group": "C2", "property": "Bader charges", "method": {"name": "r²SCAN, with Bader's analysis of the density", "program": "our DFT code", "known_error": "In our tests on over 100 crystals, our DFT code's and VASP's mean charges of an element differed by 0.01 e in the median, and by about 0.3 e at most, in perchlorates, where our DFT code's match a calculation with all the electrons."}, "notes": ["Sites are numbered by element in the order of the structure's list, and are given only where an element's atoms differ by 0.05 e or more.", "A Bader charge is not an oxidation state: in a salt it's usually smaller, and in an alloy it also counts how the atoms share the space.", "Our own script averages the atoms' charges, and gives any maximum of the density on a bond between two like atoms of a non-metal or metalloid to those atoms.", "The remaining notes are on the crystal's structure and ground state.", "The gap in r²SCAN is typically 20 to 30% too narrow, by our tests."], "values": {"mean_charges_e": {"Na": 0.89, "Cd": 1.28, "Zn": 1.33, "Si": 3.32, "O": -1.62}, "charges_of_unlike_sites_e": {"O1": -1.71, "O2": -1.58, "O3": -1.57, "O4": -1.71, "O5": -1.57, "O6": -1.58}, "mean_basin_volumes_Å3": {"Na": 8.7, "Cd": 16.4, "Zn": 10.7, "Si": 2.9, "O": 17.6}}, "structure": {"cell": {"a": 7.101, "b": 7.519, "c": 11.408, "beta": 107.4}, "sites": [["Na", "4c", 0.1496, 0, 0.3537], ["Na", "4c", 0.1865, 0.7342, 0.8355], ["Cd", "2a", 0, 0.9658, 0], ["Zn", "2b", 0, 0.7149, 0.5], ["Si", "4c", 0.1296, 0.4409, 0.3346], ["Si", "4c", 0.2072, 0.2, 0.8268], ["O", "4c", 0.0199, 0.2721, 0.2457], ["O", "4c", 0.0308, 0.5837, 0.6522], ["O", "4c", 0.1287, 0.8447, 0.1781], ["O", "4c", 0.2254, 0.0224, 0.7435], ["O", "4c", 0.2184, 0.144, 0.964], ["O", "4c", 0.2342, 0.8622, 0.538]], "relaxed_in": "r²SCAN", "starting_structure": "a calculated one from the Materials Project"}, "ground_state": {"method": "r²SCAN", "program": "our DFT code", "energy_above_hull_meV_per_atom": 15, "magnetic_order": "none"}, "run_times": {"this_property": ["Our DFT code, r²SCAN single point with Bader charges (22 atoms, 147 k-points): 15 s on 16 vCPUs (AMD EPYC)."]}}